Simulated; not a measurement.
{"formula": "MgZn7Se8", "space_group": "F-43m", "property": "a dopant's or impurity's charge states, levels and formation energy", "of": {"defect": "Be on Mg's site"}, "series": ["Guests on Mg's site in MgZn7Se8 (F-43m)", "Be on Mg's site in different crystals"], "results": {"r²SCAN": {"method": {"name": "r²SCAN supercell at one k-point, searched from several starting structures in PBEsol, corrected for its size, and set against HSE06's band edges, with the energies of the states that are stable or nearly so from a larger supercell of 128 atoms", "program": "VASP 6.6.1 for the supercells and the alignment of the band edges, and our DFT code for the host's permittivities, gap in HSE06 and competing phases, with our own scripts for the search, the relaxations and the size correction", "known_error": "As it's run here, against 16 measured levels of s and p elements on a site (12 in Si or Ge), this method was 0.09 eV off on average, or 7% of the gap (34% at worst), where guessing mid-gap is 31% off. That passed our mark. It gave no value for 2 more. The tests of the method as it's run here weren't blind: the calculation, and our rules for which values count, were refined after results on those cases had been seen, though nothing was fitted to them. Formation energies were checked only for 8 interstitial 3d metals in Si, and were 0.43 eV (16%) from measured ones on average, and mostly too low.", "formation_energies": "They are VASP's, all shifted by under 0.01 eV, which is our DFT code's difference from it on single points at a charge of 0, each with its own elements. That is because VASP's PAW files here are lighter."}, "values": {"host_band_gap_in_HSE06_eV": 2.5, "stable_charges": [0], "transition_levels": [], "formation_energy_with_fermi_level_at_valence_band_top_eV": {"+2": 0.7, "0": -0.02}, "formation_energy_with_fermi_level_in_mid_gap_eV": -0.02, "growth_for_these_energies": {"favours_the_defect": "most", "chemical_potentials_from_elements_at_0_K_eV": {"Be": -0.17, "Mg": -1.24}, "in_equilibrium_with": ["the phases into which the crystal would decompose, in its place", "solid BeSe from the Materials Project", "solid MgSe from the Materials Project"]}}, "bader_charges": {"method": "Bader's partition of r²SCAN's density in our DFT code, on VASP's structures and spins, in units of e. They are usually much smaller than formal charges.", "by_the_cell's_charge": {"0": {"guest": 1.64, "atom_that_it_replaces": 1.64, "nearest_neighbours": [{"element": "Se", "count": 4, "mean_charge": -1.04, "in_the_perfect_crystal": -1.04}]}}}, "second_code": {"method": "Our DFT code repeated the stable states in r²SCAN as single points on VASP's structures and spins, with its own PAW files and its own energies of the elements. It then searched each for a lower electronic state, with the spin free and the atoms held. The structures, the band edges, any change in a larger supercell and any hydrogen-like estimate are taken from the first calculation, so those aren't checked.", "formation_energy_from_the_elements_in_mid_gap": {"VASP_eV": 1.05, "dft_eV": 1.05, "difference_as_percent": 0.4}, "search_by_charge": {"0": "It found no state more than 0.05 eV lower."}}}, "HSE06": {"method": {"name": "HSE06 supercell at one k-point, with the atoms relaxed from where r²SCAN left them after a search in PBEsol, and corrected for its size, with r²SCAN's changes of energy in a larger supercell of 128 atoms", "program": "Our DFT code, after the semilocal runs in VASP 6.6.1, with our own scripts for the search, the relaxations and the size correction", "known_error": "As it's run here, against 18 measured levels of s and p elements on a site (13 in Si or Ge), this method was 0.08 eV off on average, or 9% of the gap (36% at worst), and mostly too high, where guessing mid-gap is 32% off. That passed our mark. The tests of the method as it's run here weren't blind: the calculation, and our rules for which values count, were refined after results on those cases had been seen, though nothing was fitted to them."}, "values": {"host_band_gap_eV": 2.5, "stable_charges": [0], "transition_levels": []}}, "DD-RSH-CAM": {"method": {"name": "DD-RSH-CAM supercell at one k-point, with the atoms relaxed from where r²SCAN left them after a search in PBEsol, and corrected for its size, with r²SCAN's changes of energy in a larger supercell of 128 atoms", "program": "Our DFT code, after the semilocal runs in VASP 6.6.1, with our own scripts for the search, the relaxations and the size correction", "known_error": "As it's run here, against 16 measured levels of s and p elements on a site (13 in Si or Ge), this method was 0.10 eV off on average, or 10% of the gap (42% at worst), and mostly too high, where guessing mid-gap is 31% off. That passed our mark. It gave no value for 2 more. The tests of the method as it's run here weren't blind: the calculation, and our rules for which values count, were refined after results on those cases had been seen, though nothing was fitted to them."}, "values": {"host_band_gap_eV": 3.2, "stable_charges": [0], "transition_levels": []}}}, "agreement": "The functionals r²SCAN, HSE06 and DD-RSH-CAM agree that this defect stays neutral, with no donor or acceptor level. These results aren't independent: the hybrids start from r²SCAN's structures and spins, or from each other's, and try no other charge, and r²SCAN takes HSE06's band edges.", "formation_energy_from_the_elements_in_mid_gap": {"about": "The guest comes from its element at 0 K, and any atom that it replaces returns to its own, so no compound limits their chemical potentials. The Fermi level is in the middle of HSE06's gap, and each method has its own lowest charge there. The elements have r²SCAN's structures and magnetic orders in each method, but for weak moments and moves worth under 0.05 eV, and any change that r²SCAN found in a larger supercell is added in each. Unless it's noted otherwise, the r²SCAN and rev-vdW-DF2 values are VASP's, shifted by our DFT code's difference from it on single points in r²SCAN. The HSE06 value comes from the same code and supercells as its levels, with no dispersion forces. The rev-vdW-DF2 value comes from single points in VASP on r²SCAN's structures and spins, at each charge within 0.5 eV of the lowest in r²SCAN. HSE06's and rev-vdW-DF2's formation energies haven't been checked against measurements.", "r²SCAN": {"program": "VASP, shifted towards our DFT code", "charge": 0, "energy_eV": 1.05}, "HSE06": {"program": "our DFT code", "charge": 0, "energy_eV": 0.88, "by_charge_with_fermi_level_at_valence_band_top_eV": {"0": 0.88}}, "rev-vdW-DF2": {"program": "VASP, shifted towards our DFT code", "charge": 0, "energy_eV": 0.8}, "agreement": {"on_the_sign": "they agree", "spread_eV": 0.25, "spread_as_percent_of_the_mean_size": 27}}, "explaining_quantities": {"about": "These are for the first supercell, and the charges that came out stable, except those whose energy is only an estimate. Each functional relaxes from the last one's structure, and stops once it's predicted to gain under 8 meV more (16 in r²SCAN, after its first step), so distances may be a few hundredths of an Å off its own minimum, or still the last one's. One k-point can split bonds that should be equal, by as much as 6% for a soft centre in a narrow gap, and so a splitting of that size doesn't show a real distortion. A guest's move off its site may be false too. Orbitals are Kohn–Sham ones at the supercell's one k-point, which misses the band edges, and count from that functional's own valence-band top with no correction for the cell's charge, so they aren't transition levels. The nearest atoms needn't all be bonded.", "host_band_edges_on_r²SCAN's_structure_with_the_mean_potentials_aligned": {"r²SCAN": {"valence_band_top_eV": 0.0, "conduction_band_bottom_eV": 1.95}, "HSE06": {"valence_band_top_eV": -0.34, "conduction_band_bottom_eV": 2.16}}, "host_static_permittivity_in_r²SCAN_principal_values": [9.2, 9.2, 9.2], "r²SCAN": {"moments_and_shares": "within VASP's atomic spheres", "nearest_atoms_of_the_replaced_atom_Å": {"Se": [2.52, 2.52, 2.52, 2.52]}, "by_charge": {"0": {"nearest_atoms_Å": {"Se": [2.28, 2.28, 2.29, 2.29]}, "guest_off_its_site_Å": 0.0, "largest_move_of_a_host_atom_Å": 0.24, "the_cell's_moment_μB": 0, "highest_filled_orbital": {"eV": -0.09, "percent_on_the_guest": 0}, "lowest_empty_orbital": {"eV": 2.81, "percent_on_the_guest": 0}}}}, "HSE06": {"moments_and_shares": "Hirshfeld's and Voronoi's, in our DFT code", "nearest_atoms_of_the_replaced_atom_Å": {"Se": [2.52, 2.52, 2.52, 2.52]}, "by_charge": {"0": {"nearest_atoms_Å": {"Se": [2.27, 2.27, 2.27, 2.27]}, "guest_off_its_site_Å": 0.01, "largest_move_of_a_host_atom_Å": 0.27, "the_cell's_moment_μB": 0, "highest_filled_orbital": {"eV": -0.11, "percent_on_the_guest": 0}, "lowest_empty_orbital": {"eV": 3.37, "percent_on_the_guest": 1}}}}, "DD-RSH-CAM": {"moments_and_shares": "Hirshfeld's and Voronoi's, in our DFT code", "nearest_atoms_of_the_replaced_atom_Å": {"Se": [2.51, 2.51, 2.51, 2.51]}, "by_charge": {"0": {"nearest_atoms_Å": {"Se": [2.26, 2.26, 2.26, 2.26]}, "guest_off_its_site_Å": 0.01, "largest_move_of_a_host_atom_Å": 0.26, "the_cell's_moment_μB": 0, "highest_filled_orbital": {"eV": -0.1, "percent_on_the_guest": 0}, "lowest_empty_orbital": {"eV": 4.07, "percent_on_the_guest": 1}}}}}, "structure": {"host": {"relaxed_in": "r²SCAN", "relaxed_by": "our DFT code", "cell": {"a": 11.404}, "sites": [["Mg", "4a", 0, 0, 0], ["Zn", "4b", 0.5, 0.5, 0.5], ["Zn", "24g", 0.0001, 0.25, 0.25], ["Se", "16e", 0.128, 0.128, 0.128], ["Se", "16e", 0.6251, 0.6251, 0.6251]], "starting_structure": "an ordered model of a disordered alloy, made by putting other elements into a structure from the Materials Project or the Crystallography Open Database and relaxing it with the learned potential PET-OMat"}, "defect_in_r²SCAN": {"supercell_vectors_Å": [[0.0, 11.404, 0.0], [-11.404, 0.0, 0.0], [0.0, 0.0, 11.404]], "the_16_nearest_atoms_from_the_guest_by_charge_Å": {"0": [["Se", -1.32, -1.32, 1.32], ["Se", 1.31, 1.32, 1.32], ["Se", -1.32, 1.32, -1.32], ["Se", 1.32, -1.32, -1.32], ["Zn", 2.8, 2.8, 0.0], ["Zn", 2.8, -0.01, -2.8], ["Zn", 0.0, 2.8, -2.8], ["Zn", -0.02, 2.8, 2.81], ["Zn", 2.8, -0.01, 2.81], ["Zn", 2.8, -2.81, 0.01], ["Zn", -2.81, -0.01, -2.8], ["Zn", 0.0, -2.81, 2.8], ["Zn", -0.01, -2.81, -2.8], ["Zn", -2.81, 2.8, 0.01], ["Zn", -2.81, -2.81, 0.0], ["Zn", -2.81, 0.0, 2.81]]}}}, "notes": {"on all the methods": ["Charges from +2 to −2 were calculated, in a supercell of 64 atoms whose images lie 11.4 Å apart. There, at one mean-value k-point, away from Γ, VASP relaxed 21 defect structures with PBEsol, and then, with r²SCAN, the best at each charge that the defect held. A relaxation stops, often at its first step in the second functional, once it is predicted to gain under 4 meV more in the first or 8 meV in the second (16 after its first step), and that gain is counted. One that runs out of steps may have up to 50 meV left. The size correction (after Kumagai and Oba) uses a static permittivity of 9.2. Of the structures in PBEsol, 4 began from random distortions, at a charge of 0. Where PBEsol left other forms near the best there, the lowest few were relaxed in r²SCAN too. Last, two in PBEsol began from the best structure of a nearby charge. That stage found no clearly lower state that is counted.", "An electron that might trap itself beside it wasn't sought.", "Only the nearest neighbours are listed, so longer bonds may be left out.", "Every value leaves out spin–orbit coupling, which in r²SCAN narrows the host's gap by 0.12 eV (6%).", "The host was relaxed with its symmetry kept. On a coarser k-mesh that both codes took, VASP's gap with the supercell's PAW files differs from our DFT code's in HSE06 by −0.019 eV (−0.7%), and in DD-RSH-CAM by −0.023 eV (−0.7%).", "DD-RSH-CAM's share of exact exchange comes from the electronic permittivity in r²SCAN, and wasn't made self-consistent. Fitted to the screening in the random-phase approximation on r²SCAN's bands, its inverse range is 1.22 Å⁻¹.", "The search can still miss a lower structure. In 91 settled defects of a random sample, twelve further random starting structures at each charge that they held lowered the least energy at some Fermi level by over 0.1 eV in 11, in r²SCAN's first supercell. The median of those falls was 0.4 eV (17% of the gap), and the largest 1.9 eV. Counting unstable charges too, 27 of 424 states fell by over 0.1 eV. This record's values include no such further random structures.", "To scale any error here, 0.1 eV is 4% of this crystal's gap in HSE06. The tests and other runs of ours that the methods' notes cite mostly used earlier builds of the programs."], "on r²SCAN": ["Aligned by the mean electrostatic potential, HSE06's valence-band top lies 0.34 eV below r²SCAN's, and its conduction-band bottom 0.20 eV above r²SCAN's, whose gap is 1.95 eV with the supercell's settings. Unless it is said below, a deep level stays put while those edges move, so its depth changes by that edge's shift.", "With r²SCAN, VASP also relaxed the states that are stable or nearly so in a larger supercell, of 128 atoms whose images lie 16.1 Å apart, and corrected them likewise. That changed their energies by +0.01 eV at 0. The results include those changes, while the structures are the first cell's. Any other charge takes the change of the nearest one that was repeated. Counting from the valence-band top, the first cell alone gave no level in the gap.", "The defect is neutral at every Fermi level, with no level in the gap. No positive state was found to be stable in the gap (though the crossing (+2/0) lies only 0.36 eV inside the valence band).", "At a charge of 0, it has 4 Se at 2.29 Å, where Mg had 4 Se at 2.53 Å.", "At a charge of +2 it or the atoms near it can rearrange, but the best such structure that was found misses being stable by 0.72 eV where it comes nearest: it has 4 Se at 2.19 to 2.30 Å, where Mg had 4 Se at 2.53 Å, and lies 0.4 Å off the site, and 2 Se atoms have moved 0.9 Å towards the defect's site, and two Se have formed a bond of 2.44 Å.", "These energies put the crystal 8 meV per atom above its competing phases of other formulas, which is within the functional's error, so it is taken as level with them, which narrows the chemical potentials' range or fixes them.", "When neutral it costs about nothing, so it mixes freely with the host.", "HSE06 often makes so wide a gap too narrow, by a few tenths of an eV or, in the widest, by over 2 eV, so levels may lie further from one edge or both than is given, and one just inside the true gap may be missed. The edges' error also passes into the formation energies of charged states, and of those with a shallow or localised carrier.", "The chemical potentials rest on energies at 0 K in r²SCAN, by our DFT code, of the elements, the host and any competing phases, each relaxed within its symmetry and searched for lower magnetic states in small cells. Those phases were picked from lists of known and predicted crystals by earlier calculations and learned potentials' estimates, so one may have been missed. Unmeasured cells that seem to be only the host with a little of the guest weren't counted.", "The formation energy depends only on the difference between the two chemical potentials, and other pairs may give the same."], "on HSE06": ["Our DFT code then relaxed the perfect cell and two of the defect's structures in HSE06, on the same lattice. The perfect cell's atoms hardly moved. The valence-band top and the gap of 2.50 eV are HSE06's by our DFT code for the crystal's own cell, whose atoms were relaxed likewise, but on a k-mesh and with its symmetry kept. That hardly changed the gap.", "At each structure's end our DFT code searched for a lower electronic state, with the net spin free. The atoms were held in that search, so it can miss a state that is lower only once they have moved. For the states that count it found none more than 0.03 eV lower.", "With r²SCAN, VASP also relaxed the states that are stable or nearly so in a larger supercell, of 128 atoms whose images lie 16.1 Å apart, and corrected them likewise. That changed their energies by +0.01 eV at 0. HSE06 wasn't run in that cell, and its energies at those charges are given the same changes. Any other charge takes the change of the nearest one that was repeated.", "The defect is neutral at every Fermi level, with no level found in the gap. No positive state was found to be stable in the gap (though the crossing (+2/0) lies only 0.30 eV inside the valence band). No negative state was found to be stable in the gap.", "Counting from the valence-band top, the study from r²SCAN's energies, in the same gap, has no level in the gap.", "At a charge of 0, it has 4 Se at 2.27 Å, where Mg had 4 Se at 2.53 Å.", "At a charge of +2 it can rearrange, but the best such structure that was found misses being stable by 0.61 eV where it comes nearest: it has 4 Se at 2.17 to 2.28 Å, where Mg had 4 Se at 2.53 Å, and lies 0.4 Å off the site, and 2 Se atoms have moved 0.9 Å towards the defect's site, and two Se have formed a bond of 2.40 Å.", "The defect's own relaxation in HSE06 gained 0.02 eV at +2 and 0.01 eV at 0.", "HSE06 often makes so wide a gap too narrow, by a few tenths of an eV or, in the widest, by over 2 eV, so levels may lie further from one edge or both than is given, and one just inside the true gap may be missed."], "on DD-RSH-CAM": ["Our DFT code then relaxed the perfect cell and two of the defect's structures in DD-RSH-CAM, on the same lattice. The perfect cell's atoms moved by up to 0.01 Å, which gained 0.02 eV, and the defect's structures were given the same moves beforehand. The valence-band top and the gap of 3.20 eV are DD-RSH-CAM's by our DFT code for the crystal's own cell, whose atoms were relaxed likewise, but on a k-mesh and with its symmetry kept. That hardly changed the gap. DD-RSH-CAM's share of exact exchange falls from 100% at short range to 16% at long range, which is the inverse of the crystal's electronic permittivity, and is half way between at 0.4 Å.", "At each structure's end our DFT code searched for a lower electronic state, with the net spin free. The atoms were held in that search, so it can miss a state that is lower only once they have moved. For the states that count it found none more than 0.03 eV lower.", "With r²SCAN, VASP also relaxed the states that are stable or nearly so in a larger supercell, of 128 atoms whose images lie 16.1 Å apart, and corrected them likewise. That changed their energies by +0.01 eV at 0. DD-RSH-CAM wasn't run in that cell, and its energies at those charges are given the same changes. Any other charge takes the change of the nearest one that was repeated.", "The defect is neutral at every Fermi level, with no level found in the gap. No positive state was found to be stable in the gap (though the crossing (+2/0) lies only 0.05 eV inside the valence band). No negative state was found to be stable in the gap.", "Counting from the valence-band top, the study from r²SCAN's energies, in HSE06's gap of 2.5 eV, has no level in the gap.", "At a charge of 0, it has 4 Se at 2.26 Å, where Mg had 4 Se at 2.52 Å.", "At a charge of +2 it can rearrange, but the best such structure that was found misses being stable by 0.10 eV where it comes nearest: it has 4 Se at 2.16 to 2.28 Å, where Mg had 4 Se at 2.52 Å, and lies 0.4 Å off the site, and 2 Se atoms have moved 0.9 Å towards the defect's site, and two Se have formed a bond of 2.39 Å.", "The defect's own relaxation in DD-RSH-CAM gained 0.02 eV at +2 and 0.01 eV at 0."]}, "run_times": ["HSE06 single point, with a search for lower states, in our DFT code (64 atoms): 235 s on 8 vCPUs (AMD EPYC).", "HSE06 relaxation, with a search for lower states, in our DFT code, 3 runs (64 atoms): 91 to 305 s each on 8 vCPUs (AMD EPYC, Intel Xeon).", "HSE06 band edges of the host in our DFT code (16 atoms): 20 s on 16 vCPUs (AMD EPYC).", "HSE06 relaxation of the host's own cell in our DFT code (16 atoms): 105 s on 8 vCPUs (Intel Xeon).", "HSE06 band edges of the host in our DFT code (16 atoms): 64 s on 8 vCPUs (AMD EPYC).", "DD-RSH-CAM single point, with a search for lower states, in our DFT code (64 atoms): 280 s on 8 vCPUs (AMD EPYC).", "DD-RSH-CAM relaxation, with a search for lower states, in our DFT code, 3 runs (64 atoms): 210 to 1,346 s each on 8 vCPUs (AMD EPYC, Intel Xeon).", "DD-RSH-CAM band edges of the host in our DFT code (16 atoms): 48 s on 16 vCPUs (AMD EPYC).", "DD-RSH-CAM relaxation of the host's own cell in our DFT code (16 atoms): 224 s on 8 vCPUs (Intel Xeon).", "DD-RSH-CAM band edges of the host in our DFT code (16 atoms): 260 s on 8 vCPUs (Intel Xeon).", "HSE06 single point of a reference in our DFT code, 2 runs (2 atoms): 12 to 17 s each on 8 vCPUs (AMD EPYC).", "r²SCAN single point, with a search for lower states, in our DFT code, 2 runs (64 atoms): 57 to 222 s each on 8 vCPUs (AMD EPYC, Intel Xeon).", "r²SCAN single point of a reference in our DFT code, 2 runs (2 atoms): 3 to 11 s each on 8 vCPUs (AMD EPYC, Intel Xeon)."]}